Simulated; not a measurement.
{"formula": "LaGaP", "space_group": "C2/m", "property": "electric field gradients and quadrupole couplings", "method": {"name": "r²SCAN+rVV10", "program": "dft", "known_error": "In our tests on 74 crystals, 83 quadrupole couplings of various elements lay typically 10% from the measured ones, and within 25% four times in five, though small ones can be far off."}, "notes": ["The gradients are for atoms at rest. Vzz is the tensor's principal value of largest size. A coupling is the size of eQVzz/h, for the isotope's tabulated quadrupole moment Q (Stone, IAEA, INDC(NDS)-0833, 2021)."], "caution": "Some of these results are doubtful; see the notes after them.", "structure": {"cell": {"a": 5.973, "b": 5.957, "c": 8.38, "beta": 94.31}, "sites": [["La", "4i", 0.2296, 0, 0.3135], ["Ga", "4i", 0.2818, 0, 0.9485], ["P", "4i", 0.2696, 0, 0.6663]], "relaxed_in": "r²SCAN+rVV10", "starting_structure": "a calculated one from the Alexandria database"}, "values": {"sites": {"La": {"Vzz_1e21_V_per_m2": 6.67, "asymmetry": 0.05, "isotope": "139La", "quadrupole_coupling_size_MHz": 33.2, "highest_NQR_line_MHz": 7.11}, "Ga": {"Vzz_1e21_V_per_m2": -9.04, "asymmetry": 0.34, "Vzz_axis": "towards a neighbouring P", "isotope": "69Ga", "quadrupole_coupling_size_MHz": 37.4, "highest_NQR_line_MHz": 19.1}, "P": {"Vzz_1e21_V_per_m2": 4.14, "asymmetry": 0.01}}}, "ground_state": {"method": "r²SCAN+rVV10", "program": "dft", "energy_above_hull_meV_per_atom": 92, "magnetic_order": "none"}, "notes_on_the_results": {"notes": ["By Löwdin's projections, Ga's p orbital along the axis of Vzz holds 0.69 electrons, and the two across it 0.62 each on average. These counts move charge from anions to cations, so they compare only between sites with like neighbours, and to about 0.03 electron. In our tests an imbalance of under 0.2 electron followed the gradient poorly.", "At La and P, a coarser mesh of k-points may change the gradient by up to a quarter, or by 0.04 × 10²¹ V/m² where it is small."]}, "run_times": {"this_property": ["r²SCAN+rVV10 single point with electric field gradients, 2 runs (6 atoms): 15 s (1,350 k-points) and 25 s (2,800 k-points) on 16 vCPUs (AMD EPYC).", "r²SCAN+rVV10 single point (6 atoms, 648 k-points): 10 s on 16 vCPUs (AMD EPYC).", "Together these used 13 vCPU-minutes."]}}